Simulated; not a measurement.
{"formula": "Ca2IrAu", "space_group": "P4/mmm", "property": "relaxed structure and formation energy", "method": {"name": "r²SCAN", "program": "our DFT code", "known_error": "On alloys and other crystals with few anions or none in our tests, it missed measured formation enthalpies by 0.05 eV per atom and volumes by 1.5% on average. Its competing phases and elements may have used any of our builds. Put on one zero, their energies agreed within 0.13 meV per atom in nine of ten, but about one magnetic run in fifty ended in another state."}, "notes": ["A learned potential took the relaxation's first steps, and DFT finished it. No distortion of lower symmetry was looked for, except any that an order of spins or orbitals brings, so the crystal may be unstable against one.", "The values with spin–orbit coupling rest on a further run, with no atom moved. All the others leave it out. In our tests on six compounds, our DFT code and VASP differed by 0.01 eV per atom on average in the coupling's effect on the formation energy.", "The hull is built from a list of measured and predicted phases of these elements, in the same method. Most of those were relaxed by a learned potential and then loosely by DFT, which in a few left the potential's cell as it was.", "In our tests the cohesive energies of 22 transition metals missed by 0.4 eV per atom on average, and a compound carries its elements' errors in proportion.", "The states at the Fermi level are averaged over about 0.1 eV.", "The formation energy is relative to fcc Ca, fcc Ir and fcc Au.", "Our list of phases has no other structure of this formula, so none was compared."], "structure": {"cell": {"a": 3.408, "c": 7.367}, "sites": [["Ca", "2g", 0, 0, 0.2286], ["Ir", "1c", 0.5, 0.5, 0], ["Au", "1d", 0.5, 0.5, 0.5]], "relaxed_in": "r²SCAN", "before_relaxation": {"source": "a calculated one from the Alexandria database", "space_group": "P4/mmm", "cell": {"a": 3.432, "c": 7.438}, "sites": [["Ca", "2g", 0, 0, 0.2295], ["Ir", "1c", 0.5, 0.5, 0], ["Au", "1d", 0.5, 0.5, 0.5]]}}, "values": {"formation_energy_eV_per_atom": -0.53, "energy_above_hull_meV_per_atom": 142, "cohesive_energy_eV_per_atom": 4.21, "band_gap_eV": 0.0, "states_at_fermi_level_per_eV_per_atom": 0.25, "unenhanced_sommerfeld_coefficient_mJ_per_K2_per_mol_of_atoms": 0.6, "density_g_per_cm3": 9.11, "volume_Å3_per_atom": 21.4, "magnetic_order": "none", "formation_energy_with_spin_orbit_eV_per_atom": -0.499, "band_gap_with_spin_orbit_eV": 0.0, "states_at_fermi_level_with_spin_orbit_per_eV_per_atom": 0.29, "dimensions_of_bonding": 3, "is_polar": false, "nearest_neighbours_Å": {"Ca–Ir": 2.94, "Ca–Au": 3.13}, "neighbours": {"Ca": "4 Ir at 2.94 Å, 4 Au at 3.13 Å and 5 Ca (1 at 3.37 and 4 at 3.41 Å)", "Ir": "8 Ca at 2.94 Å and 4 Ir at 3.41 Å", "Au": "8 Ca at 3.13 Å and 4 Au at 3.41 Å"}, "shortest_distances_of_other_pairs_Å": {"Ir–Au": 3.68}, "lowest_mixture_of_other_formulas": [{"formula": "Ca3Au2", "space_group": "R-3", "share_of_atoms": 0.625, "formation_energy_eV_per_atom": -0.747, "structure_is_by_analogy": true}, {"formula": "CaIr2", "space_group": "P6_3/mmc", "share_of_atoms": 0.375, "formation_energy_eV_per_atom": -0.545, "structure_is_by_analogy": true}], "energy_above_that_mixture_meV_per_atom": 142}, "notes_on_the_results": {"notes": ["No lower state came from starting with parallel spins.", "Its electrons could fill whole bands, but these overlap the next by at least 1.39 eV."]}, "run_times": {"relaxation_and_ground_state": ["The learned potential PET-MAD, first guess at the structure, which DFT may not use (4 atoms): 11 s on 4 vCPUs (AMD EPYC).", "Our DFT code, r²SCAN single point, 4 runs (4 atoms): from 8 s (100 k-points, spin-polarised) to 12 s (384 k-points, spin-polarised, light settings) on 4 vCPUs (Intel Xeon), summing to 41 s.", "Our DFT code, r²SCAN relaxation (4 atoms, 432 k-points, 5 steps): 15 s on 4 vCPUs (Intel Xeon).", "Our DFT code, r²SCAN relaxation (4 atoms, 2,352 k-points, 5 steps): 18 s on 16 vCPUs (Intel Xeon).", "Our DFT code, r²SCAN single point with band energies (4 atoms, 512 k-points, bands at 228 k-points): 14 s on 4 vCPUs (Intel Xeon).", "Our DFT code, r²SCAN single point with density of states (4 atoms, 1,600 k-points): 34 s on 4 vCPUs (Intel Xeon).", "Our DFT code, r²SCAN+SOC single point with density of states (4 atoms, 1,600 k-points): 16 s on 16 vCPUs (Intel Xeon).", "Together these used 17 vCPU-minutes."]}}